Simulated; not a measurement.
{"formula": "VNi6Cu", "space_group": "P-6m2", "property": "magnetocrystalline anisotropy and orbital moments", "method": {"name": "r²SCAN with spin–orbit coupling, in the projected form, by second variation, summed by tetrahedra, without the spins' canting", "program": "dft", "known_error": "On 20 ferromagnetic metals in our tests, given their measured structures and orders, it had the measured easy direction for 16 and the anisotropy constant within a factor of two for 10, but another order can reverse its sign. r²SCAN has no unique form for spins that can tilt. On 60 random magnets with small cells, in the DFT code but with smearing, older PAW data and coarser k-meshes, the spin–orbit part in its multicollinear form, which we trust less, differed from the projected form's by a median of 21%, and had the other sign for 6."}, "notes": ["The anisotropy is for 0 K, and includes the dipolar energy. We haven't tested the orbital moments against measurements."], "caution": "The crystal's structure or ground state is in some doubt; see the notes after the results.", "structure": {"cell": {"a": 4.987, "c": 4}, "sites": [["V", "1a", 0, 0, 0], ["Ni", "3j", 0.5004, 0.4996, 0], ["Ni", "3k", 0.8319, 0.1681, 0.5], ["Cu", "1d", "1/3", "2/3", 0.5]], "relaxed_in": "r²SCAN", "starting_structure": "a calculated one from the Alexandria database"}, "values": {"anisotropy_constant_MJ_per_m3": 0.14, "anisotropy_energy_meV_per_magnetic_atom": 0.012, "easy_axis": "[120]", "hard_axis": "a", "direction_is_clear_of_the_k_point_error": true, "orbital_moments_μB": {"spins along [120]": {"V": -0.007, "Ni1": 0.02, "Ni2": 0.021}, "spins along c": {"V": -0.002, "Ni1": 0.016, "Ni2": 0.021}}}, "ground_state": {"method": "r²SCAN", "program": "dft", "energy_above_hull_meV_per_atom": 67, "magnetic_order": "antiferromagnetic", "kind_of_order_is_decided_in_this_method": false}, "notes_on_the_results": {"notes": ["In the calculated order, spins are parallel out to 2.47 Å, and opposed in 1/3 of the Ni1–Ni1 pairs at 2.49 Å and in 2/3 of the Ni2–Ni2 pairs at 2.52 Å. An element's sites are numbered as they come in the structure. The real crystal's pattern can be another.", "Spin–orbit coupling is added to the collinear state by second variation. In r²SCAN the spin moments within atomic spheres are V ±0.11; Ni1 ±0.30 and ±0.26; Ni2 ±0.33 μB.", "The easiest direction is [120]. Spins along c cost 0.0122 meV per magnetic atom more, and along a, the hardest, 0.0136. The barrier between the first two is K = 0.137 MJ/m³, to within about 0.010 from the k-points and how they are summed. The order has less symmetry than the crystal, and this is for the domain whose spins are reversed by the shortest step along [110] and kept by that along a.", "In meV per magnetic atom, the energy along c less that along [120] is made of +0.0122 from spin–orbit coupling in second variation with smearing, +0.0017 from removing the smearing and −0.0016 from the dipolar fields between the atoms (without a sample's shape). Half the change in each element's spin–orbit energy is V +0.0015, Ni +0.0107, Cu −0.0001. That splits what two elements cause together equally between them, and would add up to the first part if second order were exact.", "Orbital moments are means over a site's atoms, projected on orthogonalised (Löwdin) atomic orbitals, in second variation, and positive where parallel to the atom's spin.", "The dipolar part is summed over the spin density of the run without spin–orbit coupling. It leaves out each atom's field on itself, taking an atom to be all the points that lie nearest to it.", "In its projected form, r²SCAN sees the spin density only along the direction that is being tested, so a tilt of the spins away from that direction has no exchange field. Symmetry lets the spins cant when they lie along some of these directions. The projected form leaves out the energy of that canting, which can exceed the whole anisotropy, and reverse its sign.", "The finest k-mesh has 2,048 points. The directions' energies are summed on it by tetrahedra, which have no smearing but converge more slowly with the k-mesh. The density, the spin and orbital moments and the elements' shares have a Gaussian smearing of 0.1 eV. The PAW data and the cutoff, of 528 eV, are the defaults of the DFT code.", "The remaining notes are on the crystal's structure and ground state.", "The magnetic order is undecided, since the lowest states are too close to rank with confidence. DFT often gives a metal weak moments that the real one lacks, so this one's may not be real."]}, "run_times": {"this_property": ["r²SCAN single point (16 atoms, 256 k-points, spin-polarised): 73 s on 8 vCPUs (Intel Xeon).", "NumPy and SciPy, dipolar sum over the spin density: 7 s on 8 vCPUs (Intel Xeon).", "r²SCAN single point with force-theorem magnetic anisotropy, continued from the converged state (16 atoms, 256 k-points, 2,048-point k-mesh for the non-self-consistent bands, spin-polarised): 20 min on 8 vCPUs (Intel Xeon).", "Together these used 2.8 vCPU-hours."]}}